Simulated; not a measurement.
{"formula": "AgCu2SnF8", "space_group": "C2/m", "property": "magnetic ordering temperature, exchange couplings and magnons", "method": {"name": "r²SCAN linear response, with a classical Monte Carlo", "program": "The DFT code and UppASD 6.0.2", "known_error": "Our tests had too few crystals with such spins to give its error, but a weak ferromagnet's temperature can be over ten times too high."}, "notes": ["These values belong to the calculated collinear order, which may well not be the real one, and another order would have others.", "The spins are turned slightly, with all the electrons free to relax, and the energy is mapped on E = −Σ J e·e over pairs of unit vectors, so a positive J favours parallel spins.", "The response is on a k-mesh of 605 points, with 132 empty bands and a smearing of 0.1 eV.", "The response leaves out the U with which the crystal was relaxed.", "The Curie–Weiss temperature is much rougher than an ordering temperature, and can have the wrong sign where couplings compete.", "The values leave out spin–orbit coupling.", "The remaining notes are on the crystal's structure and ground state.", "r²SCAN+U can choose the wrong magnetic order, or give one to a crystal that really has none."], "caution": "Some of these results are doubtful; see the notes after them.", "values": {"curie_temperature_K": null}, "structure": {"cell": {"a": 7.09, "b": 6.799, "c": 7.127, "beta": 100.35}, "sites": [["Ag", "2a", 0, 0, 0], ["Cu", "4i", 0.4762, 0, 0.7761], ["Sn", "2c", 0, 0, 0.5], ["F", "4i", 0.2846, 0, 0.5319], ["F", "4i", 0.3199, 0, 0.0042], ["F", "8j", 0.0189, 0.2023, 0.7016]], "relaxed_in": "r²SCAN+U (U = 3 eV on Cu)", "starting_structure": "a calculated one from the Alexandria database"}, "ground_state": {"method": "r²SCAN+U", "program": "dft", "energy_above_hull_meV_per_atom": 106, "magnetic_order": "ferromagnetic"}, "notes_on_the_results": {"notes": ["This response gave KCuF₃ over four times its measured temperature, so for a fluoride with spins on Cu none of the figures below is given as a value.", "An oxide or a halide without a gap is often a false metal, whose couplings can be far from the real crystal's.", "In this calculation it is a metal. Its spins are Cu 0.50 μB, with what they induce around them.", "The chief couplings in meV, each with the first atom's number of such neighbours: Cu–Cu +4.30 (1 at 3.15 Å), +0.51 (1 at 4.01 Å), +0.91 (2 at 5.69 Å), +1.56 (2 at 5.73 Å), +0.55 (2 at 5.98 Å), +1.49 (2 at 6.80 Å).", "All of one atom's couplings add up to: Cu +14.7 meV. The model fades them out between 7 and 14 Å, and each sum is of the faded ones, though the chief couplings are given whole.", "In the model this order is stable against every small turn, so no spiral, canting or other order lies lower.", "In a classical Monte Carlo (UppASD) it orders at 43 K, against 57 K in mean field. Moments this small change their size as they turn, which the model leaves out, so the temperatures may be wrong by a factor of two or more. The Curie–Weiss temperature is +57 K.", "Magnons, by UppASD's linear spin-wave theory without anisotropy: their band is 99 meV wide, and the stiffness D of ħω = Dq² is 261 meV Å², the geometric mean of three principal values that run from 140 to 440. That is an exchange stiffness A of 0.62 pJ/m. The higher magnons would be broadened by the electrons' spin flips.", "The remaining notes are on the crystal's structure and ground state.", "The ground state's Fermi level lies about 0.3 eV above a gap of about 0.9 eV, with 1 electron between them for every 12 atoms, and about 0.2 eV below a gap of about 0.4 eV, with 1 hole between them for every 12 atoms.", "The crystal comes out as a metal with its U, which suits insulators: a U favours moments, and an order of charges or orbitals that would open a gap can be missed."]}, "run_times": {"this_property": ["r²SCAN single point (12 atoms, 96 k-points, spin-polarised, light settings): 32 s on 4 vCPUs (AMD EPYC).", "r²SCAN single point with exchange couplings (12 atoms, 605 k-points, spin-polarised): 27 min on 16 vCPUs (AMD EPYC).", "UppASD, classical Heisenberg Monte Carlo temperature scan with the model's ground state and spin waves (2 spins and 126 couplings per cell, supercells of some thousands of spins): 27 s on 16 vCPUs (AMD EPYC).", "Together these used 7.4 vCPU-hours."]}}